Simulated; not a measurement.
{"series": "Core levels of the products of the adsorption of AlH3(NMe3) on the metals, nitrides and oxides that meet in selective deposition", "what_changes": "the surface", "about": "These values are gathered from the members' own records, and the series may have further members that aren't given here. A pair of members is compared in the methods that have both. The methods disagree on it if two put it in opposite orders, each by more than any stated margin, and it's otherwise too close to tell if one is within that margin. Signs are counted likewise. A percentage is null where the mean size is within the margin. Agreement between methods doesn't show that they're right.", "quantities": [{"quantity": "Al 2p3/2 binding energy from the Fermi level, in eV", "methods_and_checks": ["Plane-wave PAW DFT in VASP 6.6.1, as the difference of total energies with and without a core hole, corrected on a surface for the hole's periodic images. Each functional takes the same structure, which r²SCAN+rVV10 in our DFT code relaxed, mostly from a learned potential's proposal. Each element's binding energies are tied to one measured line, so the functionals' agreement on their size shows little, and it's their changes between members that test them. The runs have a frozen core, and on our test molecules r²SCAN's 2p shifts of Al, Si, P and S were on average 6 to 7% larger than all-electron PySCF's, by up to 0.6 eV, and some metals' were off by as large a share or more. A small shift whose initial- and final-state parts nearly cancel can be off by a larger one. A member with unlike atoms of an element gives the sort that its note names. Unless the quantity names an element, that atom can be of another element from one member to the next, as the one that binds comes first. Outside metals each face has its own zero, its vacuum level, so a change of binding energy between faces includes that of their potentials, and spectra wouldn't show it as it stands. Members can differ in their site and coverage, and their own records have the known errors."], "members": [{"member": "bare Cu(111)", "note": "2p3/2 of Al in C3H11AlN, bonded to 2 H and N, and to 3 Cu of the surface; its sort is unchecked against measurements", "r²SCAN": 72.98, "RPBE": 73.02, "PBEsol": 72.94}, {"member": "Ru(0001), with a quarter layer of O in hcp hollows (2×2)", "note": "2p3/2 of Al in C3H11AlN, bonded to 2 H and N, and to O and 2 Ru of the surface; its sort is unchecked against measurements", "r²SCAN": 72.95, "RPBE": 72.99, "PBEsol": 72.87}, {"member": "bare Mo(110)", "note": "2p3/2 of Al in C3H11AlN, bonded to 2 H and N, and to 3 Mo of the surface; its sort is unchecked against measurements", "r²SCAN": 72.94, "RPBE": 73.0, "PBEsol": 72.94}], "agreement": {"margin": 0.1, "all methods": {"on_each_member's_sign": {"agree": 3, "disagree": 0}, "on_each_pair's_order": {"agree": 0, "disagree": 0, "too_close_to_tell": 3}}, "RPBE against r²SCAN": {"on_each_member's_sign": {"agree": 3, "disagree": 0}, "on_each_pair's_order": {"agree": 0, "disagree": 0, "too_close_to_tell": 3}, "mean_difference": 0.0467, "mean_absolute_difference_as_percent_of_the_mean_size": 0.1, "mean_absolute_difference_in_changes_between_members_as_percent_of_their_mean_size": null}, "PBEsol against r²SCAN": {"on_each_member's_sign": {"agree": 3, "disagree": 0}, "on_each_pair's_order": {"agree": 0, "disagree": 0, "too_close_to_tell": 3}, "mean_difference": -0.04, "mean_absolute_difference_as_percent_of_the_mean_size": 0.1, "mean_absolute_difference_in_changes_between_members_as_percent_of_their_mean_size": null}}}, {"quantity": "shift from free AlH3(NMe3)'s Al bonded to 3 H and N, in eV", "methods_and_checks": ["Plane-wave PAW DFT in VASP 6.6.1, as the difference of total energies with and without a core hole, corrected on a surface for the hole's periodic images. Each functional takes the same structure, which r²SCAN+rVV10 in our DFT code relaxed, mostly from a learned potential's proposal. Each element's binding energies are tied to one measured line, so the functionals' agreement on their size shows little, and it's their changes between members that test them. The runs have a frozen core, and on our test molecules r²SCAN's 2p shifts of Al, Si, P and S were on average 6 to 7% larger than all-electron PySCF's, by up to 0.6 eV, and some metals' were off by as large a share or more. A small shift whose initial- and final-state parts nearly cancel can be off by a larger one. A member with unlike atoms of an element gives the sort that its note names. Unless the quantity names an element, that atom can be of another element from one member to the next, as the one that binds comes first. Outside metals each face has its own zero, its vacuum level, so a change of binding energy between faces includes that of their potentials, and spectra wouldn't show it as it stands. Members can differ in their site and coverage, and their own records have the known errors."], "members": [{"member": "bare Cu(111)", "note": "2p3/2 of Al in C3H11AlN, bonded to 2 H and N, and to 3 Cu of the surface; counted from free AlH3(NMe3)'s Al bonded to 3 H and N; its sort is unchecked against measurements", "r²SCAN": -0.65, "RPBE": -0.82, "PBEsol": -0.56}, {"member": "Ru(0001), with a quarter layer of O in hcp hollows (2×2)", "note": "2p3/2 of Al in C3H11AlN, bonded to 2 H and N, and to O and 2 Ru of the surface; counted from free AlH3(NMe3)'s Al bonded to 3 H and N; its sort is unchecked against measurements", "r²SCAN": -0.32, "RPBE": -0.44, "PBEsol": -0.26}, {"member": "bare Mo(110)", "note": "2p3/2 of Al in C3H11AlN, bonded to 2 H and N, and to 3 Mo of the surface; counted from free AlH3(NMe3)'s Al bonded to 3 H and N; its sort is unchecked against measurements", "r²SCAN": -0.9, "RPBE": -1.01, "PBEsol": -0.75}], "agreement": {"margin": 0.1, "all methods": {"on_each_member's_sign": {"agree": 3, "disagree": 0}, "on_each_pair's_order": {"agree": 3, "disagree": 0}}, "RPBE against r²SCAN": {"on_each_member's_sign": {"agree": 3, "disagree": 0}, "on_each_pair's_order": {"agree": 3, "disagree": 0}, "mean_difference": -0.133, "mean_absolute_difference_as_percent_of_the_mean_size": 21.4, "mean_absolute_difference_in_changes_between_members_as_percent_of_their_mean_size": 10.3}, "PBEsol against r²SCAN": {"on_each_member's_sign": {"agree": 3, "disagree": 0}, "on_each_pair's_order": {"agree": 3, "disagree": 0}, "mean_difference": 0.1, "mean_absolute_difference_as_percent_of_the_mean_size": 16.0, "mean_absolute_difference_in_changes_between_members_as_percent_of_their_mean_size": 15.5}}}, {"quantity": "N 1s binding energy from the Fermi level, in eV", "methods_and_checks": ["Plane-wave PAW DFT in VASP 6.6.1, as the difference of total energies with and without a core hole, corrected on a surface for the hole's periodic images. Each functional takes the same structure, which r²SCAN+rVV10 in our DFT code relaxed, mostly from a learned potential's proposal. Each element's binding energies are tied to one measured line, so the functionals' agreement on their size shows little, and it's their changes between members that test them. The runs have a frozen core, and on our test molecules r²SCAN's 2p shifts of Al, Si, P and S were on average 6 to 7% larger than all-electron PySCF's, by up to 0.6 eV, and some metals' were off by as large a share or more. A small shift whose initial- and final-state parts nearly cancel can be off by a larger one. A member with unlike atoms of an element gives the sort that its note names. Unless the quantity names an element, that atom can be of another element from one member to the next, as the one that binds comes first. Outside metals each face has its own zero, its vacuum level, so a change of binding energy between faces includes that of their potentials, and spectra wouldn't show it as it stands. Members can differ in their site and coverage, and their own records have the known errors."], "members": [{"member": "bare Cu(111)", "note": "1s of N in C3H11AlN, bonded to 3 C and Al; its own record has a doubt; its sort is unchecked against measurements. With a hole in every cell the work function is under 2 eV, so the species probably draws too many electrons.", "r²SCAN": 401.4, "RPBE": 401.46, "PBEsol": 401.45}, {"member": "Ru(0001), with a quarter layer of O in hcp hollows (2×2)", "note": "1s of N in C3H11AlN, bonded to 3 C and Al; its own record has a doubt; its sort is unchecked against measurements. With a hole in every cell the work function is under 2 eV, so the species probably draws too many electrons.", "r²SCAN": 401.66, "RPBE": 401.78, "PBEsol": 401.73}, {"member": "bare Mo(110)", "note": "1s of N in C3H11AlN, bonded to 3 C and Al; its own record has a doubt; its sort is unchecked against measurements. With a hole in every cell the work function is under 2 eV, so the species probably draws too many electrons.", "r²SCAN": 402.12, "RPBE": 402.11, "PBEsol": 402.13}], "agreement": {"margin": 0.1, "all methods": {"on_each_member's_sign": {"agree": 3, "disagree": 0}, "on_each_pair's_order": {"agree": 3, "disagree": 0}}, "RPBE against r²SCAN": {"on_each_member's_sign": {"agree": 3, "disagree": 0}, "on_each_pair's_order": {"agree": 3, "disagree": 0}, "mean_difference": 0.0567, "mean_absolute_difference_as_percent_of_the_mean_size": 0.0, "mean_absolute_difference_in_changes_between_members_as_percent_of_their_mean_size": 18.1}, "PBEsol against r²SCAN": {"on_each_member's_sign": {"agree": 3, "disagree": 0}, "on_each_pair's_order": {"agree": 3, "disagree": 0}, "mean_difference": 0.0433, "mean_absolute_difference_as_percent_of_the_mean_size": 0.0, "mean_absolute_difference_in_changes_between_members_as_percent_of_their_mean_size": 8.3}}}, {"quantity": "shift from free AlH3(NMe3)'s N bonded to 3 C and Al, in eV", "methods_and_checks": ["Plane-wave PAW DFT in VASP 6.6.1, as the difference of total energies with and without a core hole, corrected on a surface for the hole's periodic images. Each functional takes the same structure, which r²SCAN+rVV10 in our DFT code relaxed, mostly from a learned potential's proposal. Each element's binding energies are tied to one measured line, so the functionals' agreement on their size shows little, and it's their changes between members that test them. The runs have a frozen core, and on our test molecules r²SCAN's 2p shifts of Al, Si, P and S were on average 6 to 7% larger than all-electron PySCF's, by up to 0.6 eV, and some metals' were off by as large a share or more. A small shift whose initial- and final-state parts nearly cancel can be off by a larger one. A member with unlike atoms of an element gives the sort that its note names. Unless the quantity names an element, that atom can be of another element from one member to the next, as the one that binds comes first. Outside metals each face has its own zero, its vacuum level, so a change of binding energy between faces includes that of their potentials, and spectra wouldn't show it as it stands. Members can differ in their site and coverage, and their own records have the known errors."], "members": [{"member": "bare Cu(111)", "note": "1s of N in C3H11AlN, bonded to 3 C and Al; counted from free AlH3(NMe3)'s N bonded to 3 C and Al; its own record has a doubt; its sort is unchecked against measurements. With a hole in every cell the work function is under 2 eV, so the species probably draws too many electrons.", "r²SCAN": -0.31, "RPBE": -0.45, "PBEsol": -0.33}, {"member": "Ru(0001), with a quarter layer of O in hcp hollows (2×2)", "note": "1s of N in C3H11AlN, bonded to 3 C and Al; counted from free AlH3(NMe3)'s N bonded to 3 C and Al; its own record has a doubt; its sort is unchecked against measurements. With a hole in every cell the work function is under 2 eV, so the species probably draws too many electrons.", "r²SCAN": 0.31, "RPBE": 0.28, "PBEsol": 0.33}, {"member": "bare Mo(110)", "note": "1s of N in C3H11AlN, bonded to 3 C and Al; counted from free AlH3(NMe3)'s N bonded to 3 C and Al; its own record has a doubt; its sort is unchecked against measurements. With a hole in every cell the work function is under 2 eV, so the species probably draws too many electrons.", "r²SCAN": 0.18, "RPBE": 0.03, "PBEsol": 0.17}], "agreement": {"margin": 0.1, "all methods": {"on_each_member's_sign": {"agree": 2, "disagree": 0, "too_close_to_tell": 1}, "on_each_pair's_order": {"agree": 3, "disagree": 0}}, "RPBE against r²SCAN": {"on_each_member's_sign": {"agree": 2, "disagree": 0, "too_close_to_tell": 1}, "on_each_pair's_order": {"agree": 3, "disagree": 0}, "mean_difference": -0.107, "mean_absolute_difference_as_percent_of_the_mean_size": 40.0, "mean_absolute_difference_in_changes_between_members_as_percent_of_their_mean_size": 19.4}, "PBEsol against r²SCAN": {"on_each_member's_sign": {"agree": 3, "disagree": 0}, "on_each_pair's_order": {"agree": 3, "disagree": 0}, "mean_difference": -0.00333, "mean_absolute_difference_as_percent_of_the_mean_size": 6.3, "mean_absolute_difference_in_changes_between_members_as_percent_of_their_mean_size": 6.5}}}, {"quantity": "C 1s binding energy from the Fermi level, in eV", "methods_and_checks": ["Plane-wave PAW DFT in VASP 6.6.1, as the difference of total energies with and without a core hole, corrected on a surface for the hole's periodic images. Each functional takes the same structure, which r²SCAN+rVV10 in our DFT code relaxed, mostly from a learned potential's proposal. Each element's binding energies are tied to one measured line, so the functionals' agreement on their size shows little, and it's their changes between members that test them. The runs have a frozen core, and on our test molecules r²SCAN's 2p shifts of Al, Si, P and S were on average 6 to 7% larger than all-electron PySCF's, by up to 0.6 eV, and some metals' were off by as large a share or more. A small shift whose initial- and final-state parts nearly cancel can be off by a larger one. A member with unlike atoms of an element gives the sort that its note names. Unless the quantity names an element, that atom can be of another element from one member to the next, as the one that binds comes first. Outside metals each face has its own zero, its vacuum level, so a change of binding energy between faces includes that of their potentials, and spectra wouldn't show it as it stands. Members can differ in their site and coverage, and their own records have the known errors."], "members": [{"member": "bare Cu(111)", "note": "1s of C in C3H11AlN, bonded to 3 H and N; its own record has a doubt; its sort is unchecked against measurements. With a hole in every cell the work function is under 2 eV, so the species probably draws too many electrons.", "r²SCAN": 286.99, "RPBE": 286.94, "PBEsol": 286.84}, {"member": "Ru(0001), with a quarter layer of O in hcp hollows (2×2)", "note": "1s of C in C3H11AlN, bonded to 3 H and N; its own record has a doubt; its sort is unchecked against measurements. With a hole in every cell the work function is under 2 eV, so the species probably draws too many electrons.", "r²SCAN": 287.27, "RPBE": 287.21, "PBEsol": 287.11}, {"member": "bare Mo(110)", "note": "1s of C in C3H11AlN, bonded to 3 H and N; its own record has a doubt; its sort is unchecked against measurements. With a hole in every cell the work function is under 2 eV, so the species probably draws too many electrons.", "r²SCAN": 287.57, "RPBE": 287.44, "PBEsol": 287.37}], "agreement": {"margin": 0.1, "all methods": {"on_each_member's_sign": {"agree": 3, "disagree": 0}, "on_each_pair's_order": {"agree": 3, "disagree": 0}}, "RPBE against r²SCAN": {"on_each_member's_sign": {"agree": 3, "disagree": 0}, "on_each_pair's_order": {"agree": 3, "disagree": 0}, "mean_difference": -0.08, "mean_absolute_difference_as_percent_of_the_mean_size": 0.0, "mean_absolute_difference_in_changes_between_members_as_percent_of_their_mean_size": 13.8}, "PBEsol against r²SCAN": {"on_each_member's_sign": {"agree": 3, "disagree": 0}, "on_each_pair's_order": {"agree": 3, "disagree": 0}, "mean_difference": -0.17, "mean_absolute_difference_as_percent_of_the_mean_size": 0.1, "mean_absolute_difference_in_changes_between_members_as_percent_of_their_mean_size": 8.6}}}, {"quantity": "shift from free AlH3(NMe3)'s C bonded to 3 H and N, in eV", "methods_and_checks": ["Plane-wave PAW DFT in VASP 6.6.1, as the difference of total energies with and without a core hole, corrected on a surface for the hole's periodic images. Each functional takes the same structure, which r²SCAN+rVV10 in our DFT code relaxed, mostly from a learned potential's proposal. Each element's binding energies are tied to one measured line, so the functionals' agreement on their size shows little, and it's their changes between members that test them. The runs have a frozen core, and on our test molecules r²SCAN's 2p shifts of Al, Si, P and S were on average 6 to 7% larger than all-electron PySCF's, by up to 0.6 eV, and some metals' were off by as large a share or more. A small shift whose initial- and final-state parts nearly cancel can be off by a larger one. A member with unlike atoms of an element gives the sort that its note names. Unless the quantity names an element, that atom can be of another element from one member to the next, as the one that binds comes first. Outside metals each face has its own zero, its vacuum level, so a change of binding energy between faces includes that of their potentials, and spectra wouldn't show it as it stands. Members can differ in their site and coverage, and their own records have the known errors."], "members": [{"member": "bare Cu(111)", "note": "1s of C in C3H11AlN, bonded to 3 H and N; counted from free AlH3(NMe3)'s C bonded to 3 H and N; its own record has a doubt; its sort is unchecked against measurements. With a hole in every cell the work function is under 2 eV, so the species probably draws too many electrons.", "r²SCAN": -0.3, "RPBE": -0.51, "PBEsol": -0.35}, {"member": "Ru(0001), with a quarter layer of O in hcp hollows (2×2)", "note": "1s of C in C3H11AlN, bonded to 3 H and N; counted from free AlH3(NMe3)'s C bonded to 3 H and N; its own record has a doubt; its sort is unchecked against measurements. With a hole in every cell the work function is under 2 eV, so the species probably draws too many electrons.", "r²SCAN": 0.34, "RPBE": 0.17, "PBEsol": 0.31}, {"member": "bare Mo(110)", "note": "1s of C in C3H11AlN, bonded to 3 H and N; counted from free AlH3(NMe3)'s C bonded to 3 H and N; its own record has a doubt; its sort is unchecked against measurements. With a hole in every cell the work function is under 2 eV, so the species probably draws too many electrons.", "r²SCAN": 0.06, "RPBE": -0.18, "PBEsol": 0.01}], "agreement": {"margin": 0.1, "all methods": {"on_each_member's_sign": {"agree": 2, "disagree": 0, "too_close_to_tell": 1}, "on_each_pair's_order": {"agree": 3, "disagree": 0}}, "RPBE against r²SCAN": {"on_each_member's_sign": {"agree": 2, "disagree": 0, "too_close_to_tell": 1}, "on_each_pair's_order": {"agree": 3, "disagree": 0}, "mean_difference": -0.207, "mean_absolute_difference_as_percent_of_the_mean_size": 88.6, "mean_absolute_difference_in_changes_between_members_as_percent_of_their_mean_size": 10.9}, "PBEsol against r²SCAN": {"on_each_member's_sign": {"agree": 2, "disagree": 0, "too_close_to_tell": 1}, "on_each_pair's_order": {"agree": 3, "disagree": 0}, "mean_difference": -0.0433, "mean_absolute_difference_as_percent_of_the_mean_size": 18.6, "mean_absolute_difference_in_changes_between_members_as_percent_of_their_mean_size": 3.1}}}, {"quantity": "shift from the substrate's own line, of a surface atom that the species has changed, in eV", "methods_and_checks": ["Plane-wave PAW DFT in VASP 6.6.1, as the difference of total energies with and without a core hole, corrected on a surface for the hole's periodic images. Each functional takes the same structure, which r²SCAN+rVV10 in our DFT code relaxed, mostly from a learned potential's proposal. Each element's binding energies are tied to one measured line, so the functionals' agreement on their size shows little, and it's their changes between members that test them. The runs have a frozen core, and on our test molecules r²SCAN's 2p shifts of Al, Si, P and S were on average 6 to 7% larger than all-electron PySCF's, by up to 0.6 eV, and some metals' were off by as large a share or more. A small shift whose initial- and final-state parts nearly cancel can be off by a larger one. A member with unlike atoms of an element gives the sort that its note names. Unless the quantity names an element, that atom can be of another element from one member to the next, as the one that binds comes first. Outside metals each face has its own zero, its vacuum level, so a change of binding energy between faces includes that of their potentials, and spectra wouldn't show it as it stands. Members can differ in their site and coverage, and their own records have the known errors."], "members": [{"member": "bare Cu(111)", "note": "2p3/2 of surface Cu bonded to H and 9 Cu, and to Al of the species; its sort is unchecked against measurements", "r²SCAN": 0.31, "RPBE": 0.31, "PBEsol": 0.33}, {"member": "Ru(0001), with a quarter layer of O in hcp hollows (2×2)", "note": "3d5/2 of surface Ru bonded to H and 9 Ru, and to Al of the species; its sort is unchecked against measurements", "r²SCAN": -0.28, "RPBE": -0.27, "PBEsol": -0.28}, {"member": "bare Mo(110)", "note": "3d5/2 of surface Mo bonded to H and 10 Mo, and to Al of the species; its sort is unchecked against measurements", "r²SCAN": -0.26, "RPBE": -0.26, "PBEsol": -0.27}], "agreement": {"margin": 0.1, "all methods": {"on_each_member's_sign": {"agree": 3, "disagree": 0}, "on_each_pair's_order": {"agree": 2, "disagree": 0, "too_close_to_tell": 1}}, "RPBE against r²SCAN": {"on_each_member's_sign": {"agree": 3, "disagree": 0}, "on_each_pair's_order": {"agree": 2, "disagree": 0, "too_close_to_tell": 1}, "mean_difference": 0.00333, "mean_absolute_difference_as_percent_of_the_mean_size": 1.2, "mean_absolute_difference_in_changes_between_members_as_percent_of_their_mean_size": 1.7}, "PBEsol against r²SCAN": {"on_each_member's_sign": {"agree": 3, "disagree": 0}, "on_each_pair's_order": {"agree": 2, "disagree": 0, "too_close_to_tell": 1}, "mean_difference": 0.00333, "mean_absolute_difference_as_percent_of_the_mean_size": 3.5, "mean_absolute_difference_in_changes_between_members_as_percent_of_their_mean_size": 5.1}}}]}